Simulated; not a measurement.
{"formula": "C11H14ClNO", "space_group": "P-1", "property": "spin–orbit splittings at the band edges", "method": {"name": "r²SCAN with spin–orbit coupling", "program": "dft", "known_error": "In our tests on 11 semiconductors with no atom heavier than tellurium, r²SCAN's split-off energies were typically 5% under the measured ones (in Carrier and Wei, arXiv:cond-mat/0403409), while its gaps are usually too narrow, and its spin splittings have had only one test against measurement (Sakano et al., arXiv:1205.3005)."}, "notes": ["The bands, and so the gap, were made self-consistent with spin–orbit coupling, with no atom moved.", "The crystal has an inversion, which with time reversal keeps every level twofold, so no band's spins are split.", "Coordinates of k are in the reciprocal axes of the conventional cell.", "The remaining notes are on the crystal's structure and ground state.", "In a crystal of molecules, the gap in r²SCAN+rVV10 was typically 35 to 45% narrower than by G₀W₀ in our tests."], "values": {"r²SCAN_gap_without_the_coupling_eV": 3.76, "r²SCAN_gap_with_the_coupling_eV": 3.76, "valence_top_at": "zone-boundary point k = (0, 0.5, −0.5)", "conduction_bottom_at": "zone-boundary point k = (0.5, 0, 0)", "valence_spin_splitting_meV": 0, "valence_spin_splitting_coefficient_α_eV_Å": 0, "conduction_spin_splitting_meV": 0, "conduction_spin_splitting_coefficient_α_eV_Å": 0}, "structure": {"cell": {"a": 5.139, "b": 7.641, "c": 13.125, "alpha": 90.07, "beta": 85.11, "gamma": 77.01}, "sites": [["C", "2i", 0.0128, 0.3815, 0.2464], ["C", "2i", 0.0234, 0.1181, 0.7152], ["C", "2i", 0.1131, 0.2609, 0.4411], ["C", "2i", 0.1376, 0.6347, 0.5771], ["C", "2i", 0.177, 0.8831, 0.104], ["C", "2i", 0.1882, 0.5722, 0.6744], ["C", "2i", 0.1825, 0.2006, 0.5454], ["C", "2i", 0.2257, 0.8181, 0.2119], ["C", "2i", 0.2641, 0.2772, 0.2626], ["C", "2i", 0.3129, 0.2186, 0.3605], ["C", "2i", 0.4073, 0.8011, 0.0256], ["H", "2i", -0.007, 0.849, 0.0821], ["H", "2i", 0.088, 0.9712, 0.7179], ["H", "2i", 0.1408, 0.0301, 0.1035], ["H", "2i", 0.2021, 0.8247, 0.4141], ["H", "2i", 0.1875, 0.1739, 0.7386], ["H", "2i", 0.2942, 0.5987, 0.5151], ["H", "2i", 0.283, 0.671, 0.2113], ["H", "2i", 0.3801, 0.4871, 0.6881], ["H", "2i", 0.3684, 0.8528, 0.9495], ["H", "2i", 0.3929, 0.8664, 0.2393], ["H", "2i", 0.4181, 0.244, 0.1996], ["H", "2i", 0.4045, 0.169, 0.9551], ["H", "2i", 0.436, 0.6551, 0.0216], ["H", "2i", 0.5059, 0.137, 0.3758], ["O", "2i", 0.4152, 0.1809, 0.5695], ["N", "2i", 0.0194, 0.8272, 0.3892], ["Cl", "2i", 0.0532, 0.5444, 0.8758]], "relaxed_in": "r²SCAN+rVV10", "starting_structure": "a measured one from the Crystallography Open Database"}, "ground_state": {"method": "r²SCAN+rVV10", "program": "dft", "energy_above_hull_meV_per_atom": 166, "magnetic_order": "none"}, "notes_on_the_results": {"notes": ["Without the coupling, neither edge is a threefold level that lies clear of the other bands, so no split-off energy is given.", "The remaining notes are on the crystal's structure and ground state.", "Its volume ends 5% smaller than in the measured structure from which it began. The calculation leaves out thermal and zero-point expansion."]}, "run_times": {"this_property": ["r²SCAN single point, 2 runs (56 atoms): 4 s (24 k-points) and 9 s (80 k-points) on 16 vCPUs (AMD EPYC).", "r²SCAN single point with band energies, 3 runs (56 atoms, 24 k-points): from 6 s to 26 s (both of those: bands at 30 k-points) on 16 vCPUs, summing to 43 s.", "r²SCAN+SOC single point with band energies (56 atoms, 24 k-points, with a search for the band edges over many further k-points): 12 s on 16 vCPUs (AMD EPYC).", "Together these used 18 vCPU-minutes."]}}